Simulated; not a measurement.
{"formula": "LaPd2Bi", "space_group": "Pmmn", "property": "electric field gradients and quadrupole couplings", "method": {"name": "r²SCAN", "program": "our DFT code", "known_error": "In our tests on 74 crystals, 83 quadrupole couplings of various elements lay typically 10% from the measured ones, and within 25% four times in five, though small ones can be far off."}, "notes": ["The gradients are for atoms at rest. Vzz is the tensor's principal value of largest size. A coupling is the size of eQVzz/h, for the isotope's tabulated quadrupole moment Q (Stone, IAEA, INDC(NDS)-0833, 2021, and for Bi arXiv:2503.19488). The gradients are calculated with harder PAW data than usual, which can change the gradients at elements other than Bi by about a tenth.", "Spin–orbit coupling is left out, which can move the gradients at and beside Bi. In our tests it moved some heavy elements' by next to nothing, and Bi's in Bi₂Se₃ by over half.", "The gradient at Pd is what is left of large parts that cancel. In our repeats of gradients over 0.3 × 10²¹ V/m² that passed our other checks, our DFT code's and VASP's sizes differed by over a quarter at 3 of 36 sites of Pd and 12 of 55 of Pt."], "caution": "Some of these results are doubtful; see the notes after them.", "structure": {"origin_choice": 2, "cell": {"a": 4.861, "b": 7.058, "c": 5.366}, "sites": [["La", "2a", 0.25, 0.25, 0.1858], ["Pd", "4e", 0.25, 0.0341, 0.6387], ["Bi", "2b", 0.25, 0.75, 0.2504]], "relaxed_in": "r²SCAN", "starting_structure": "a calculated one from the Alexandria database"}, "values": {"sites": {"La": {"Vzz_1e21_V_per_m2": -3.93, "asymmetry": 0.71, "isotope": "139La", "quadrupole_coupling_size_MHz": 19.6, "highest_NQR_line_MHz": 3.97}, "Pd": {"Vzz_1e21_V_per_m2": 13.5, "asymmetry": 0.23, "isotope": "105Pd", "quadrupole_coupling_size_MHz": 215, "highest_NQR_line_MHz": 63.8}, "Bi": {"Vzz_1e21_V_per_m2": 10.8, "asymmetry": 0.51, "Vzz_axis": "along a", "isotope": "209Bi", "quadrupole_coupling_size_MHz": 111, "highest_NQR_line_MHz": 18.1}}}, "ground_state": {"method": "r²SCAN", "program": "our DFT code", "energy_above_hull_meV_per_atom": 76, "magnetic_order": "none"}, "notes_on_the_results": {"notes": ["By Löwdin's projections, Bi's p orbital along the axis of Vzz holds 1.15 electrons, and the two across it 1.20 each on average. These counts move charge from anions to cations, so they compare only between sites with like neighbours, and to about 0.03 electron. In our tests an imbalance of under 0.2 electron followed the gradient poorly.", "At La and Pd, a coarser mesh of k-points may change the gradient by up to a quarter, or by 0.04 × 10²¹ V/m² where it is small."]}, "run_times": {"this_property": ["Our DFT code, r²SCAN single point with electric field gradients, 2 runs (8 atoms, 800 eV cutoff): 38 s (1,008 k-points) and 2.2 min (2,112 k-points) on 16 vCPUs (AMD EPYC).", "Our DFT code, r²SCAN single point (8 atoms, 480 k-points): 42 s on 4 vCPUs (Intel Xeon).", "Together these used 48 vCPU-minutes."]}}